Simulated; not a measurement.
{"formula": "MgNiTi2O6", "space_group": "R3", "property": "magnetic ground state among collinear orders", "method": {"name": "r²SCAN+U (U = 2.4 eV on Ni and 1.4 eV on Ti)", "program": "dft", "known_error": "On oxides and halides with a U in our tests, it told rightly whether a magnet has a net moment or is an antiferromagnet in 158 of 184, missed measured ordered moments by 0.3 μB on average, and gave an order to 10 of 11 that really have none. Its competing phases and elements may have used one too. Put on one zero, their energies agreed within 0.13 meV per atom in nine of ten, but about one magnetic run in fifty ended in another state."}, "notes": ["The moments are spins alone, and a site's is that within a sphere whose radius is about 0.4 of its atom's shortest bond.", "In our tests on oxides of divalent Mn or Ni, the gap in r²SCAN with a U was mostly too narrow, by up to 1.8 eV."], "caution": "Some of these results are doubtful; see the notes after them.", "values": {"magnetic_order": "antiferromagnetic", "kind_of_order_is_decided_in_this_method": true, "net_moment_μB_per_formula_unit": 0.0, "site_moments_μB": {"Ni": [1.69, -1.69]}, "list_of_orders": [{"order": "the ground state's order (spins opposed in none of the Ni–Ni pairs at 5.05 Å and all at 5.46 Å)", "energy_meV_per_magnetic_atom": -1.0}, {"order": "spins opposed in 2/3 of the Ni–Ni pairs at 5.05 Å and 1/3 at 5.46 Å", "energy_meV_per_magnetic_atom": -0.1}, {"order": "parallel spins", "energy_meV_per_magnetic_atom": 0}, {"order": "spins opposed in 2/3 of the Ni–Ni pairs at 5.05 Å and 2/3 at 5.46 Å", "energy_meV_per_magnetic_atom": 0.0}]}, "structure": {"cell": {"a": 5.047, "c": 13.852}, "sites": [["Mg", "3a", 0, 0, 0], ["Ni", "3a", 0, 0, 0.2954], ["Ti", "3a", 0, 0, 0.5022], ["Ti", "3a", 0, 0, 0.7907], ["O", "9b", 0.0184, 0.6476, 0.0658], ["O", "9b", 0.0358, 0.3525, 0.559]], "relaxed_in": "r²SCAN+U (U = 2.4 eV on Ni and 1.4 eV on Ti)", "starting_structure": "a calculated one from the Materials Project"}, "ground_state": {"method": "r²SCAN+U", "program": "dft", "energy_above_hull_meV_per_atom": 0}, "notes_on_the_results": {"notes": ["By their coarse meshes of k-points, the list's energies can be several meV off.", "Spins are parallel out to 5.05 Å, and opposed in all of the Ni–Ni pairs at 5.46 Å and in all at 7.44 Å. The spins form alternating (001) layers, 4.6 Å apart.", "This is the lowest state found from five collinear starts. The list's distances and energies, per Ni, are from rougher runs with fewer k-points, on the structure relaxed from parallel spins. With the full k-points, and relaxed only where that promised a gain, this state lies 1.0 meV per Ni below parallel spins. Relaxing this order promised next to no gain, so its structure is the one to which the parallel start relaxed. The list leaves out the state without moments, which lies at +2449."]}}